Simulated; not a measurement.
{"formula": "Hf2CoIrSb2", "space_group": "Pm", "property": "Mössbauer parameters", "of": {"nucleus": "121Sb"}, "method": {"name": "r²SCAN", "program": "dft", "known_error": "In our tests its isomer shifts missed 16 measured ones by 0.5 mm/s on average, and its quadrupole couplings missed 83 measured ones of various elements, three of them Sb's, by 10% in the median."}, "notes": ["The parameters are for atoms at rest. Velocities are for the γ ray of 37.13 keV. The coupling is eQVzz, for the ground level's tabulated quadrupole moment Q of −543 mb (Stone, IAEA, INDC(NDS)-0833, 2021). A site's number counts its element's sites in the structure's order.", "The isomer shift is against InSb, from the density at the nucleus by a straight line that is fitted to the measured shifts of 16 sites. In our tests that line put InSb itself at +0.47 mm/s, and not at zero. How well it ranks similar crystals hasn't been tested.", "Spin–orbit coupling is left out, which can move the gradients at and beside Hf, Ir and Sb. In our tests it moved some heavy elements' by next to nothing, and Bi's in Bi₂Se₃ by over half.", "Where the asymmetry is near 1, the signs and Vzz's axis say little.", "The remaining notes are on the crystal's structure and ground state.", "r²SCAN puts the magnetic metals Cr, Fe and Co too low in energy beside many of their compounds, so one that has been made can seem unstable, most of all where that element is among its competing phases.", "With spin–orbit coupling a gap in r²SCAN is usually too narrow, so it needn't be nearer the real one than the gap without."], "caution": "The crystal's structure or ground state is in some doubt; see the notes after the results.", "structure": {"cell": {"a": 7.57, "b": 4.362, "c": 14.467, "beta": 99.87}, "sites": [["Hf", "1a", 0, 0, 0], ["Hf", "1a", 0.2432, 0, 0.751], ["Hf", "1a", 0.4921, 0, 0.5025], ["Hf", "1a", 0.7464, 0, 0.2433], ["Hf", "1b", 0.0041, 0.5, 0.5034], ["Hf", "1b", 0.2451, 0.5, 0.2434], ["Hf", "1b", 0.5001, 0.5, 0.0033], ["Hf", "1b", 0.7569, 0.5, 0.755], ["Co", "1a", 0.1851, 0, 0.565], ["Co", "1a", 0.6869, 0, 0.061], ["Co", "1a", 0.9389, 0, 0.8158], ["Co", "1b", 0.1853, 0.5, 0.0604], ["Ir", "1a", 0.4335, 0, 0.31], ["Ir", "1b", 0.4369, 0.5, 0.8148], ["Ir", "1b", 0.6867, 0.5, 0.5655], ["Ir", "1b", 0.9354, 0.5, 0.3107], ["Sb", "1a", 0.1236, 0, 0.3802], ["Sb", "1a", 0.3707, 0, 0.1182], ["Sb", "1a", 0.6342, 0, 0.8793], ["Sb", "1a", 0.8827, 0, 0.6305], ["Sb", "1b", 0.1183, 0.5, 0.8784], ["Sb", "1b", 0.3649, 0.5, 0.6249], ["Sb", "1b", 0.6232, 0.5, 0.3754], ["Sb", "1b", 0.8724, 0.5, 0.1182]], "relaxed_in": "r²SCAN", "starting_structure": "a calculated one from the Open Quantum Materials Database"}, "values": {"sites": {"Sb1": {"isomer_shift_mm_per_s": 2.95, "quadrupole_coupling_mm_per_s": 0.24, "Vzz_1e21_V_per_m2": -0.55, "asymmetry": 0.62, "Vzz_axis": "at 25° to its shortest bond (to Co)"}, "Sb2": {"isomer_shift_mm_per_s": 2.98, "quadrupole_coupling_mm_per_s": -0.82, "Vzz_1e21_V_per_m2": 1.86, "asymmetry": 0.68, "Vzz_axis": "towards a neighbouring Ir"}, "Sb3": {"isomer_shift_mm_per_s": 2.97, "quadrupole_coupling_mm_per_s": 1.7, "Vzz_1e21_V_per_m2": -3.87, "asymmetry": 0.51, "Vzz_axis": "at 18° to its shortest bond (to Co)"}, "Sb4": {"isomer_shift_mm_per_s": 2.97, "quadrupole_coupling_mm_per_s": -0.9, "Vzz_1e21_V_per_m2": 2.06, "asymmetry": 0.91, "Vzz_axis": "along b"}, "Sb5": {"isomer_shift_mm_per_s": 3.0, "quadrupole_coupling_mm_per_s": 1.41, "Vzz_1e21_V_per_m2": -3.22, "asymmetry": 0.85, "Vzz_axis": "towards a neighbouring Co"}, "Sb6": {"isomer_shift_mm_per_s": 2.98, "quadrupole_coupling_mm_per_s": 0.83, "Vzz_1e21_V_per_m2": -1.89, "asymmetry": 0.7, "Vzz_axis": "along b"}, "Sb7": {"isomer_shift_mm_per_s": 2.93, "quadrupole_coupling_mm_per_s": -0.78, "Vzz_1e21_V_per_m2": 1.77, "asymmetry": 0.18, "Vzz_axis": "towards a neighbouring Ir"}, "Sb8": {"isomer_shift_mm_per_s": 2.98, "quadrupole_coupling_mm_per_s": -1.31, "Vzz_1e21_V_per_m2": 2.98, "asymmetry": 0.23, "Vzz_axis": "towards a neighbouring Ir"}}, "mean_isomer_shift_mm_per_s": 2.97}, "ground_state": {"method": "r²SCAN", "program": "dft", "energy_above_hull_meV_per_atom": 19, "magnetic_order": "none"}, "notes_on_the_results": {"notes": ["By Löwdin's projections, Sb3's valence shell holds 1.48 s and 3.66 p electrons, of which the p orbital along the axis of Vzz holds 1.24 electrons, and the two across it 1.21 each on average; Sb5's valence shell holds 1.47 s and 3.70 p electrons, of which the p orbital along the axis of Vzz holds 1.25 electrons, and the two across it 1.23 each on average; Sb8's valence shell holds 1.47 s and 3.70 p electrons, of which the p orbital along the axis of Vzz holds 1.21 electrons, and the two across it 1.24 each on average. These counts move charge from anions to cations, so they compare only between sites with like neighbours, and to about 0.03 electron. In our tests an imbalance of under 0.2 electron followed the gradient poorly. In a few test crystals an s electron was worth about −19 mm/s of shift, and a p electron +1.", "The remaining notes are on the crystal's structure and ground state.", "The ground state's band edges weren't searched for again with spin–orbit coupling, so its gap with that may be too wide.", "Without spin–orbit coupling, a narrow gap in r²SCAN of a compound of Sb, Te, Hg or Tl can be too wide as well as too narrow."]}, "run_times": {"this_property": ["r²SCAN single point with electric field gradients (24 atoms, 80 k-points): 54 s on 16 vCPUs (AMD EPYC).", "r²SCAN single point (24 atoms, 80 k-points): 68 s on 16 vCPUs (AMD EPYC).", "Together these used 33 vCPU-minutes."]}}